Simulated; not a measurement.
{"formula": "RbGe3As3", "space_group": "Pnma", "property": "doping limits", "method": {"name": "r²SCAN+rVV10 supercells of the charged native defects, at one k-point, corrected for their size, and set against HSE06's band edges", "program": "VASP 6.6.1, with our DFT code for the band edges and the permittivity, and pydefect 0.10.1 for the correction", "known_error": "Where two crystals' limits differed by 0.75 eV or more, the one with the lower value had reached the higher measured carrier density in 26 of 26 p-type pairs, mostly against three oxides, and 36 of 47 n-type ones, and in wide gaps the limits can be too hopeful by 0.7 eV or more."}, "notes": ["The limits are from vacancies of Rb, Ge and As; the vacancy of a whole Ge₂ group; interstitial Rb, Ge and As; the antisites Rb on Ge, Rb on As, Ge on Rb, Ge on As, As on Rb and As on Ge. Net charges are in brackets, with any spin. The elements' usual charges are no guide here, so each is taken with its electrons paired at growing charges of both signs, up to one that is too great for it, and beyond 4 only as far as its ions' full charges lead. One that involves only Rb keeps its usual charge, though. Unpaired electrons are tried where one of those states has a level for them. A listed state needn't be the defect's stable one anywhere in the gap, and at a high charge may include carriers that the host traps beside it. A defect that rebuilds its bonds in a way that wasn't calculated may cost less, which would make a limit too hopeful. No group was calculated as an interstitial. The supercell has 84 atoms, and its images lie 10.0 Å apart. There, at one mean-value k-point, away from Γ, VASP relaxed 226 defect structures with PBEsol, and then, with r²SCAN+rVV10, each defect's best at each charge that it held. A relaxation stops, often at its first step in the second functional, once it is predicted to gain under 4 meV more in the first or 8 meV in the second, and that gain is counted. One that runs out of steps may have up to 50 meV left. The size correction (after Kumagai and Oba) uses a static permittivity of 9.3 to 14.5 by axis.", "A limit is the Fermi level at which the first of these native defects costs nothing, and says nothing of whether a dopant dissolves or is shallow."], "caution": "The crystal's structure or ground state is in some doubt; see the notes after the results.", "values": {"host_band_gap_eV": 1.22, "p_type_limit_above_valence_band_eV": 0.25, "n_type_limit_below_conduction_band_eV": 0.34, "growth_for_these_limits": "the best for each doping"}, "structure": {"cell": {"a": 9.999, "b": 3.823, "c": 19.118}, "sites": [["Rb", "4c", 0.2265, 0.25, 0.0424], ["Ge", "4c", 0.0181, 0.25, 0.6336], ["Ge", "4c", 0.311, 0.25, 0.342], ["Ge", "4c", 0.4117, 0.25, 0.7446], ["As", "4c", 0.0409, 0.25, 0.8663], ["As", "4c", 0.1156, 0.25, 0.4164], ["As", "4c", 0.2406, 0.25, 0.2209]], "relaxed_in": "r²SCAN+rVV10", "starting_structure": "a calculated one from the Materials Project"}, "ground_state": {"method": "r²SCAN+rVV10", "program": "our DFT code", "energy_above_hull_meV_per_atom": 0, "magnetic_order": "none"}, "notes_on_the_results": {"notes": ["Aligned by the mean electrostatic potential, HSE06's valence-band top lies 0.09 eV below r²SCAN+rVV10's, and its conduction-band bottom 0.19 eV above r²SCAN+rVV10's, whose gap is 0.94 eV with the supercell's settings. The chemical potentials are bounded by the crystal's competing phases, calculated in our DFT code with r²SCAN+rVV10 at 0 K. Any lower form of its own formula is ignored.", "p-type limit: 0.25 eV, counted from the valence-band top into the gap. With the Fermi level there, As on Ge (+) costs nothing. By HSE06's edges that is too near the edge to tell whether p-type doping is hindered. This is in the growth that favours p-type doping most, with chemical potentials, counted from the elements at 0 K, of −1.33 eV for Rb, 0.00 eV for Ge and −0.16 eV for As, in equilibrium with elemental Ge and solid Rb₂Ge₃As₃ (structure by analogy). The limit depends on how stable solid Rb₂Ge₃As₃ really is, for which only a predicted structure was used.", "In that growth, with the Fermi level at the valence-band top, the formation energies, in the order in which the donors would pin it, are −0.25 eV for As on Ge (+), 1.57 eV for interstitial Ge (2+), 1.63 eV for Rb on As (2+), 0.84 eV for Ge on As (+), 1.96 eV for interstitial As (2+, spin 1/2), 2.44 eV for the Ge vacancy (2+), 1.35 eV for Ge on Rb (+), 1.36 eV for the As vacancy (+), 1.65 eV for interstitial As (+), 3.35 eV for the Ge₂ vacancy (2+), 1.78 eV for Rb on Ge (+), 1.80 eV for interstitial Rb (+), 1.96 eV for interstitial Ge (+, spin 1/2), 2.11 eV for Rb on As (+, spin 1/2), 2.40 eV for the Ge vacancy (+, spin 1/2) and 2.82 eV for the Ge₂ vacancy (+, spin 1/2). Where a defect costs more at a greater charge, by these energies it never takes that charge with the Fermi level in the gap. As on Ge (+) has 2 As at 2.47 Å and 1 Ge at 2.55 Å, where Ge had 2 As at 2.52 Å and 1 Ge at 2.56 Å.", "n-type limit: 0.34 eV, counted from the conduction-band bottom into the gap. With the Fermi level there, the Rb vacancy (−) costs nothing. This is in the same growth. The limit depends on how stable solid Rb₂Ge₃As₃ really is, for which only a predicted structure was used.", "In that growth, with the Fermi level at the conduction-band bottom, the formation energies, in the order in which the acceptors would pin it, are −0.34 eV for the Rb vacancy (−), −0.32 eV for Ge on As (−), 0.63 eV for As on Rb (4−), 0.33 eV for the Ge vacancy (2−), 0.72 eV for As on Rb (3−, spin 1/2), 1.07 eV for Rb on Ge (3−), 0.36 eV for As on Ge (−), 1.21 eV for the Ge vacancy (3−, spin 1/2), 1.31 eV for the As vacancy (3−), 1.76 eV for the Ge vacancy (4−), 1.52 eV for interstitial As (3−), 1.19 eV for the As vacancy (2−, spin 1/2), 2.53 eV for interstitial Ge (4−), 1.92 eV for the Ge₂ vacancy (3−, spin 1/2), 1.32 eV for interstitial As (2−, spin 1/2), 1.34 eV for As on Rb (2−), 2.75 eV for the Ge₂ vacancy (4−), 1.50 eV for interstitial Ge (2−), 2.37 eV for interstitial Ge (3−, spin 1/2), 0.82 eV for the Ge vacancy (−, spin 1/2), 1.81 eV for the Ge₂ vacancy (2−, spin 1), 1.00 eV for interstitial As (−), 1.17 eV for the As vacancy (−), 1.23 eV for Rb on Ge (−), 1.37 eV for As on Rb (−, spin 1/2), 1.42 eV for Ge on Rb (−), 2.93 eV for Rb on As (2−), 2.06 eV for interstitial Ge (−, spin 1/2), 2.29 eV for the Ge₂ vacancy (−, spin 3/2) and 2.97 eV for Rb on As (−, spin 1/2). Where a defect costs more at a greater charge, by these energies it never takes that charge with the Fermi level in the gap. Around the Rb vacancy (−), its 7 nearest As (at first 3.42 to 3.97 Å away) move by under 0.05 Å on average, its 2 nearest Ge (at first 3.64 Å away) move by under 0.05 Å on average, and its 2 nearest Rb (at first 3.82 Å away) move about 0.25 Å inwards.", "The Ge vacancy (4+), the Ge vacancy (3+), the As vacancy (3+), the As vacancy (2+), the Ge₂ vacancy (4+), the Ge₂ vacancy (3+), interstitial Ge (4+), interstitial Ge (3+), interstitial As (3+), Rb on Ge (3+), Rb on Ge (2+), Rb on As (4+), Rb on As (3+), Ge on Rb (3+), Ge on Rb (2+), Ge on As (3+), Ge on As (2+), As on Rb (2+), As on Rb (+), As on Ge (3+) and As on Ge (2+) are left out, since each doesn't hold that charge here, and takes electrons from the valence band or from distant atoms. The Ge₂ vacancy (6−), the Ge₂ vacancy (5−), Rb on As (4−), Rb on As (3−), Ge on Rb (3−), Ge on Rb (2−), Ge on As (3−), Ge on As (2−), As on Ge (3−) and As on Ge (2−) are left out, since each doesn't hold that charge here, and gives electrons to the conduction band or to distant atoms. Whether a defect holds a charge was tested only in PBEsol or r²SCAN, so a state that is left out might be held with the Fermi level between r²SCAN's band edge and HSE06's. A hole or an electron in a wide orbital that is made of a band's own states is taken to move with that band's edge from r²SCAN to HSE06. The formation energies above include that change, which is 0.18 eV for the Ge vacancy (2+), 0.09 eV for the Ge vacancy (+, spin 1/2), 0.18 eV for the As vacancy (+), 0.37 eV for the Ge₂ vacancy (2+), 0.09 eV for the Ge₂ vacancy (+, spin 1/2), 0.09 eV for interstitial As (2+, spin 1/2), 0.18 eV for Ge on As (+), 0.38 eV for the Ge vacancy (4−), 0.38 eV for the As vacancy (3−), 0.19 eV for the As vacancy (2−, spin 1/2), 1.14 eV for the Ge₂ vacancy (4−), 0.38 eV for the Ge₂ vacancy (3−, spin 1/2), 0.38 eV for interstitial Ge (4−), 0.19 eV for interstitial Ge (3−, spin 1/2), 0.38 eV for interstitial As (3−), 0.19 eV for interstitial As (2−, spin 1/2), 0.38 eV for Rb on As (2−), 0.19 eV for Rb on As (−, spin 1/2), 0.38 eV for As on Rb (2−) and 0.19 eV for As on Rb (−, spin 1/2).", "The remaining notes are on the crystal's structure and ground state.", "At its size, the gap in r²SCAN+rVV10 is typically 20 to 40% too narrow, by our tests, and can be under half the real one."]}, "run_times": {"this_property": ["Our DFT code, r²SCAN single point (28 atoms, 12 k-points): 31 s on 4 vCPUs (Intel Xeon Platinum 8488C).", "Our DFT code, r²SCAN single point (28 atoms, 72 k-points): 12 s on 16 vCPUs (AMD EPYC).", "Our DFT code, r²SCAN single point with band energies, 2 runs (28 atoms): 16 s (32 k-points, bands at 4 k-points) and 25 s (12 k-points, bands at 46 k-points) on 16 vCPUs (AMD EPYC).", "Our DFT code, r²SCAN single point with band energies, 2 runs (28 atoms, 12 k-points): 27 s (bands at 15 k-points) and 34 s (bands at 7 k-points) on 4 vCPUs (Intel Xeon 6975P-C).", "Our DFT code, HSE06 single point with band energies (28 atoms, 18 k-points, bands at 4 k-points): 6.1 min on 32 vCPUs (AMD EPYC).", "Our DFT code, r²SCAN DFPT Γ-point phonons, permittivity and Born charges with their ground state (28 atoms, 32 k-points, 216-point k-mesh for the density and further k-points of its own for the field's response): 5.0 min on 32 vCPUs (AMD EPYC).", "pydefect, finite-size charge corrections, 274 runs: 2 to 4 s each on 4 vCPUs, summing to 14 min.", "Its runs, timed or not, include those on the perfect crystal, and any on an element, but not those behind its hull of competing phases."]}}